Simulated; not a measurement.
{"formula": "CdCr2Se4", "space_group": "Fd-3m", "property": "relaxed structure and ground state", "method": {"name": "AM05", "program": "VASP 6.6.1", "in_general": "The crystal is relaxed with density functional theory in VASP, a plane-wave PAW code, using AM05, a GGA functional, with spin. DFT starts from a learned potential's guess (PET-MAD or PET-OMat) where that lies near the starting structure, and from the starting structure too where the guess goes far. A few collinear magnetic orders are tried wherever a moment survives, and the relaxation keeps the starting symmetry unless such an order lowers it. All this is at 0 K, for perfectly ordered crystals, without zero-point energy, spin–orbit coupling, a Hubbard U or long-range dispersion forces. VASP gives the energies, forces and stresses, and our own optimiser moves the atoms and the cell, with the stress corrected for the finite cutoff."}, "values": {"volume_Å3_per_atom": 21.88, "density_g_per_cm3": 5.77, "formation_energy_eV_per_atom": -0.472, "band_gap_eV": 0.13, "least_direct_gap_eV": 0.24, "magnetic_order": "ferromagnetic", "net_spin_moment_μB_per_formula_unit": 6.0, "largest_atomic_spin_moment_μB": 2.82}, "structure": {"origin_choice": 2, "cell": {"a": 10.701}, "sites": [["Cd", "8a", 0.125, 0.125, 0.125], ["Cr", "16d", 0.5, 0.5, 0.5], ["Se", "32e", 0.2656, 0.2656, 0.2656]], "relaxed_in": "AM05", "starting_structure": "a measured one from the Crystallography Open Database", "before_relaxation": {"space_group": "Fd-3m", "origin_choice": 2, "cell": {"a": 10.74}, "sites": [["Cd", "8a", 0.125, 0.125, 0.125], ["Cr", "16d", 0.5, 0.5, 0.5], ["Se", "32e", 0.2644, 0.2644, 0.2644]]}}, "measured": ["Measured at an unlisted temperature: a = 10.740 Å (Raccah et al., Journal of Applied Physics, 1966; COD 9012053). The relaxed volume is 1.1% smaller. In the measured cell, the relaxed fractional coordinates put every atom within 0.03 Å of its measured place."], "notes_on_the_results": {"notes": ["Relaxed CdCr₂Se₄: space group Fd-3m, 14 atoms in the primitive cell, 21.88 Å³ per atom, 5.77 g/cm³", "Neighbours: Cd has 4 Se at 2.61 Å [CdSe₄ tetrahedron]. Cr has 6 Se at 2.52 Å [CrSe₆ octahedron, angles 82 to 98°]. Se has 3 Cr at 2.52 Å and 1 Cd at 2.61 Å. The shortest Cr–Cr distance is 3.78 Å.", "Formation energy: −0.472 eV per atom, from hcp Cd (space group P6_3/mmc), bcc Cr (space group Im-3m) and trigonal Se (space group P3_121).", "Magnetism: ferromagnetic, with a net moment of 6.00 μB per formula unit (μ₀M = 0.456 T). The moments within atomic spheres, whose radii are about 0.4 of each atom's shortest bond and so grow with it, are Cr 2.82, Se −0.08 μB.", "This is the lowest state found from six collinear starts. On the structure relaxed from parallel spins, rougher runs with fewer k-points give the states these energies in meV per Cr, by the share of Cr–Cr pairs that are opposed: parallel, 0; 1/4 at 3.78 Å and half at 6.55 Å, +16.3; 1/3 at 3.78 Å and 2/3 at 6.55 Å, +19.7; 2/3 at 3.78 Å and 1/3 at 6.55 Å, +55. With each relaxed and with the full k-points, the best other state lies 15.5 meV per Cr higher. The gap depends on that small lead: on the k-points of the final runs in AM05, the opposed order at +15.5 meV per Cr has a gap about 0.6 eV wider than this one's. The list leaves out further states, from +70 up.", "Band gap (AM05): 0.13 eV, from the top of the valence bands at a point near k = (0.48, 0.41, 0) in the majority spin to the bottom of the conduction bands at Γ in the other. The least direct gap within one spin is 0.24 eV, at Γ. Here k is in the reciprocal axes of the conventional cell."]}, "run_times": {"this_calculation": ["VASP, AM05 single point, 6 runs (14 atoms): from 27 s (3×3×3 k-mesh, light settings) to 2.0 min (4×4×4 k-mesh, spin-polarised) on 16 vCPUs, summing to 5.7 min.", "VASP, AM05 single point, 4 runs (28 atoms, 32 k-points, spin-polarised): from 3.8 min to 5.6 min (light settings) on 32 vCPUs, summing to 19 min.", "The learned potential PET-OMat, finite-difference Hessian to precondition DFT's relaxation, 2 runs: 9 s (14 atoms) and 10 s (28 atoms) on 4 vCPUs (AMD EPYC).", "VASP, AM05 relaxation (14 atoms, 3×3×3 k-mesh, spin-polarised, 3 steps): 2.8 min on 16 vCPUs (AMD EPYC).", "VASP, AM05 relaxation (28 atoms, 25 k-points, spin-polarised, 4 steps): 7.2 min on 32 vCPUs (Intel Xeon).", "VASP, AM05 single point with band energies (14 atoms, 4×4×4 k-mesh, bands at 63 k-points, spin-polarised): 6.7 min on 16 vCPUs (AMD EPYC).", "Together these used 18 vCPU-hours."]}}